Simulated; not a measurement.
{"series": "Fluorite oxides, in a cell of 32 formula units, as a (111) film at +1% strain", "what_changes": "the host", "about": "These values are gathered from the members' own records, and the series may have further members that aren't given here. A pair of members is compared in the methods that have both. The methods disagree on it if two put it in opposite orders, each by more than any stated margin, and it's otherwise too close to tell if one is within that margin. Signs are counted likewise. A percentage is null where the mean size is within the margin. Agreement between methods doesn't show that they're right.", "quantities": [{"quantity": "the monoclinic (P2₁/c) phase's energy over that of the polar phase in the film's named orientation, in meV per formula unit"}, {"quantity": "the tetragonal (P4₂/nmc) phase's energy over that of the polar phase in the film's named orientation, in meV per formula unit"}, {"quantity": "the best-oriented polar phase's energy over that of the polar phase in the film's named orientation, in meV per formula unit"}, {"quantity": "the polar phase's gap, in eV", "methods_and_checks": ["DFT, from structures that the learned potential PET-MAD proposed. Each semilocal functional has its own relaxations, and any other method is a single point on those of r²SCAN+rVV10. A film is a bulk cell, strained from its own composition's stress-free polar phase. The gap counts a defect's level. The nearest checks against measurements follow. The HSE06 gap, against a film of Hf0.5Zr0.5O2: 6% too high on 1 value (mark 10%). This met our marks."], "members": [{"member": "Hf0.5Zr0.5O2", "r²SCAN+rVV10": 4.55, "r²SCAN": 4.55, "PBEsol": 4.01, "LDA": 4.02}, {"member": "HfO2", "r²SCAN+rVV10": 4.94, "r²SCAN": 4.95, "PBEsol": 4.35, "LDA": 4.33}, {"member": "ZrO2", "r²SCAN+rVV10": 4.38, "r²SCAN": 4.39, "PBEsol": 3.85, "LDA": 3.88}], "agreement": {"margin": 0.03, "all methods": {"on_each_member's_sign": {"agree": 3, "disagree": 0}, "on_each_pair's_order": {"agree": 3, "disagree": 0}}, "r²SCAN against r²SCAN+rVV10": {"on_each_member's_sign": {"agree": 3, "disagree": 0}, "on_each_pair's_order": {"agree": 3, "disagree": 0}, "mean_difference": 0.00667, "mean_absolute_difference_as_percent_of_the_mean_size": 0.1, "mean_absolute_difference_in_changes_between_members_as_percent_of_their_mean_size": 1.8}, "PBEsol against r²SCAN+rVV10": {"on_each_member's_sign": {"agree": 3, "disagree": 0}, "on_each_pair's_order": {"agree": 3, "disagree": 0}, "mean_difference": -0.553, "mean_absolute_difference_as_percent_of_the_mean_size": 12.0, "mean_absolute_difference_in_changes_between_members_as_percent_of_their_mean_size": 10.7}, "LDA against r²SCAN+rVV10": {"on_each_member's_sign": {"agree": 3, "disagree": 0}, "on_each_pair's_order": {"agree": 3, "disagree": 0}, "mean_difference": -0.547, "mean_absolute_difference_as_percent_of_the_mean_size": 11.8, "mean_absolute_difference_in_changes_between_members_as_percent_of_their_mean_size": 19.6}}}, {"quantity": "the barrier to uniform reversal by the tetragonal structure, in meV per formula unit"}, {"quantity": "the barrier to uniform reversal across the cation planes, in meV per formula unit"}, {"quantity": "the barrier on the lowest free path found, in meV per formula unit"}, {"quantity": "the polarisation that reverses by the tetragonal structure, in μC/cm²", "methods_and_checks": ["DFT, from structures that the learned potential PET-MAD proposed. Each semilocal functional has its own relaxations, and any other method is a single point on those of r²SCAN+rVV10. A film is a bulk cell, strained from its own composition's stress-free polar phase. The nearest checks against measurements follow, for r²SCAN+rVV10. The polarisation by the tetragonal route, against spontaneous ones inferred from Y-doped HfO2 films: 12% off on 3 values (mark 20%). This met our marks. That polarisation, against √3 times the remanent one of (111) HfO2 films with Ce, Y or Zr: 2.1 times as large on 5 values (mark 20%); the changes are 46% off; 2 of 2 go the right way. This missed our marks. A remanent value counts only the part of a film that is polar and switches."], "members": [{"member": "Hf0.5Zr0.5O2", "r²SCAN+rVV10": 51.3, "r²SCAN": 49.3, "PBEsol": 52.1, "LDA": 54.4}, {"member": "HfO2", "r²SCAN+rVV10": 51.6, "r²SCAN": 49.6, "PBEsol": 52.1, "LDA": 54.6}, {"member": "ZrO2", "r²SCAN+rVV10": 51.0, "r²SCAN": 48.8, "PBEsol": 51.9, "LDA": 54.1}], "agreement": {"margin": 0.3, "all methods": {"on_each_member's_sign": {"agree": 3, "disagree": 0}, "on_each_pair's_order": {"agree": 0, "disagree": 0, "too_close_to_tell": 3}}, "r²SCAN against r²SCAN+rVV10": {"on_each_member's_sign": {"agree": 3, "disagree": 0}, "on_each_pair's_order": {"agree": 1, "disagree": 0, "too_close_to_tell": 2}, "mean_difference": -2.07, "mean_absolute_difference_as_percent_of_the_mean_size": 4.0, "mean_absolute_difference_in_changes_between_members_as_percent_of_their_mean_size": 33.3}, "PBEsol against r²SCAN+rVV10": {"on_each_member's_sign": {"agree": 3, "disagree": 0}, "on_each_pair's_order": {"agree": 0, "disagree": 0, "too_close_to_tell": 3}, "mean_difference": 0.733, "mean_absolute_difference_as_percent_of_the_mean_size": 1.4, "mean_absolute_difference_in_changes_between_members_as_percent_of_their_mean_size": 66.7}, "LDA against r²SCAN+rVV10": {"on_each_member's_sign": {"agree": 3, "disagree": 0}, "on_each_pair's_order": {"agree": 1, "disagree": 0, "too_close_to_tell": 2}, "mean_difference": 3.07, "mean_absolute_difference_as_percent_of_the_mean_size": 6.0, "mean_absolute_difference_in_changes_between_members_as_percent_of_their_mean_size": 16.7}}}, {"quantity": "the polarisation that reverses across the cation planes, in μC/cm²", "methods_and_checks": ["DFT, from structures that the learned potential PET-MAD proposed. Each semilocal functional has its own relaxations, and any other method is a single point on those of r²SCAN+rVV10. A film is a bulk cell, strained from its own composition's stress-free polar phase. The nearest checks against measurements follow, for r²SCAN+rVV10. The polarisation by the tetragonal route, against spontaneous ones inferred from Y-doped HfO2 films: 12% off on 3 values (mark 20%). This met our marks. That polarisation, against √3 times the remanent one of (111) HfO2 films with Ce, Y or Zr: 2.1 times as large on 5 values (mark 20%); the changes are 46% off; 2 of 2 go the right way. This missed our marks. A remanent value counts only the part of a film that is polar and switches."], "members": [{"member": "Hf0.5Zr0.5O2", "r²SCAN+rVV10": 68.7, "r²SCAN": 70.2, "PBEsol": 68.3, "LDA": 68.0}, {"member": "HfO2", "r²SCAN+rVV10": 69.5, "r²SCAN": 70.8, "PBEsol": 69.0, "LDA": 68.6}, {"member": "ZrO2", "r²SCAN+rVV10": 68.1, "r²SCAN": 69.7, "PBEsol": 67.8, "LDA": 67.5}], "agreement": {"margin": 0.3, "all methods": {"on_each_member's_sign": {"agree": 3, "disagree": 0}, "on_each_pair's_order": {"agree": 3, "disagree": 0}}, "r²SCAN against r²SCAN+rVV10": {"on_each_member's_sign": {"agree": 3, "disagree": 0}, "on_each_pair's_order": {"agree": 3, "disagree": 0}, "mean_difference": 1.47, "mean_absolute_difference_as_percent_of_the_mean_size": 2.1, "mean_absolute_difference_in_changes_between_members_as_percent_of_their_mean_size": 21.4}, "PBEsol against r²SCAN+rVV10": {"on_each_member's_sign": {"agree": 3, "disagree": 0}, "on_each_pair's_order": {"agree": 3, "disagree": 0}, "mean_difference": -0.4, "mean_absolute_difference_as_percent_of_the_mean_size": 0.6, "mean_absolute_difference_in_changes_between_members_as_percent_of_their_mean_size": 14.3}, "LDA against r²SCAN+rVV10": {"on_each_member's_sign": {"agree": 3, "disagree": 0}, "on_each_pair's_order": {"agree": 3, "disagree": 0}, "mean_difference": -0.733, "mean_absolute_difference_as_percent_of_the_mean_size": 1.1, "mean_absolute_difference_in_changes_between_members_as_percent_of_their_mean_size": 21.4}}}]}